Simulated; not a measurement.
{"formula": "Zn4TeSe3", "space_group": "R3m", "property": "point defect", "of": {"defect": "N on Se's site", "site": ["Se", "3a", 0, 0, 0.061]}, "method": {"name": "r²SCAN+rVV10 supercell at one k-point, searched from several starting structures in PBEsol, corrected for its size, and set against HSE06's band edges", "program": "VASP 6.6.1, with our DFT code for the band edges and the permittivity, and pydefect 0.10.1 for the correction", "known_error": "Twenty-four acceptors' levels were 0.26 eV from measured ones on average, and mostly too deep; formation energies were 0.5 eV off for Schottky and Frenkel pairs, nearly all in halides, and a like calculation of neutral oxygen vacancies was 0.8 eV off."}, "notes": ["N₂ is taken as no richer than at 1000 K and 1 bar, and all else is at 0 K.", "Only the nearest neighbours are listed, so longer bonds may be left out.", "The remaining notes are on the crystal's structure and ground state.", "Without spin–orbit coupling, a narrow gap in r²SCAN+rVV10 of a compound of Sb, Te, Hg or Tl can be too wide as well as too narrow.", "With spin–orbit coupling a gap in r²SCAN+rVV10 is usually too narrow, so it needn't be nearer the real one than the gap without."], "caution": "Some of these results are doubtful; see the notes after them.", "structure": {"cell": {"a": 4.07, "c": 39.843}, "sites": [["Zn", "3a", 0, 0, 0], ["Zn", "3a", 0, 0, 0.2418], ["Zn", "3a", 0, 0, 0.4943], ["Zn", "3a", 0, 0, 0.7469], ["Te", "3a", 0, 0, 0.3077], ["Se", "3a", 0, 0, 0.061], ["Se", "3a", 0, 0, 0.5557], ["Se", "3a", 0, 0, 0.8083]], "relaxed_in": "r²SCAN+rVV10", "starting_structure": "a calculated one from the Alexandria database"}, "values": {"host_band_gap_eV": 1.52, "stable_charges": [0, -1], "transition_levels": [{"charges": "0/-1", "above_valence_band_eV": 0.08, "below_conduction_band_eV": 1.44, "kind": "shallow acceptor"}], "formation_energy_with_fermi_level_at_valence_band_top_eV": {"0": 2.01, "-1": 2.09}, "formation_energy_with_fermi_level_in_mid_gap_eV": 1.33, "growth_for_these_energies": {"favours_the_defect": "most", "chemical_potentials_from_elements_at_0_K_eV": {"N": -1.03, "Se": -1.66}, "in_equilibrium_with": ["the phases into which the crystal would decompose, in its place", "N₂ gas at 1000 K and 1 bar", "elemental Zn", "solid ZnTe from the Materials Project"]}}, "ground_state": {"method": "r²SCAN+rVV10", "program": "our DFT code", "energy_above_hull_meV_per_atom": 23, "magnetic_order": "none"}, "notes_on_the_results": {"notes": ["Charges from +1 to −1 were calculated, in a supercell of 56 atoms whose images lie 10.8 Å apart. There, at one mean-value k-point, away from Γ, VASP relaxed eight defect structures with PBEsol, and then, with r²SCAN+rVV10, the best at each charge that the defect held. A relaxation stops, often at its first step in the second functional, once it is predicted to gain under 4 meV more in the first or 8 meV in the second, and that gain is counted. One that runs out of steps may have up to 50 meV left. The size correction (after Kumagai and Oba) uses a static permittivity of 9.6 to 9.8 by axis. Of three sites it is on the one that is lowest at a charge of −1, by 0.01 and 0.03 eV in PBEsol. Its other charges were started only there, and on another site its levels may differ.", "Aligned by the mean electrostatic potential, HSE06's valence-band top lies 0.25 eV below r²SCAN+rVV10's, and its conduction-band bottom 0.26 eV above r²SCAN+rVV10's, whose gap is 1.00 eV with the supercell's settings. These values leave out spin–orbit coupling, which narrows the ground state's gap by 0.27 eV. Unless it is said below, a deep level stays put while those edges move, so its depth changes by that edge's shift.", "The level (0/−1) is shallow: no deeper state of its hole was found by a search that began in PBEsol, and a hydrogen-like model with a calculated band mass of 0.57 free-electron masses binds it by roughly 0.081 eV.", "At a charge of −1, it has 4 Zn at 1.97 Å, where Se had 4 Zn at 2.43 to 2.47 Å.", "These energies put the crystal 23 meV per atom above its competing phases of other formulas, which is within the functional's error, so it is taken as level with them, which narrows the chemical potentials' range or fixes them.", "With the Fermi level at the valence-band top, the formation energy is 2.72 eV at a charge of +1. By these runs that charge is never stable, and in a larger cell the defect may not keep it."]}, "run_times": {"this_property": ["Our DFT code, r²SCAN single point, 2 runs (8 atoms): 8 s (64 k-points) and 9 s (256 k-points) on 4 vCPUs.", "Our DFT code, r²SCAN single point with band energies, 3 runs (8 atoms): from 7 s (64 k-points, bands at 3 k-points) to 22 s (64 k-points, bands at 48 k-points) on 4 vCPUs, summing to 36 s.", "Our DFT code, HSE06 single point (8 atoms, 100 k-points): 50 s on 16 vCPUs (AMD EPYC).", "Our DFT code, r²SCAN DFPT Γ-point phonons, permittivity and Born charges with their ground state (8 atoms, 128 k-points, 432-point k-mesh for the density and further k-points of its own for the field's response): 63 s on 16 vCPUs (AMD EPYC).", "pydefect, finite-size charge corrections, 8 runs: 3 s each on 4 vCPUs (AMD EPYC), summing to 24 s.", "Its runs, timed or not, include those on the perfect crystal, and any on an element, but not those behind its hull of competing phases."]}}